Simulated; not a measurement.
{"formula": "C28H24N6NiO4S4", "space_group": "P-1", "property": "electric field gradients and quadrupole couplings", "method": {"name": "r²SCAN+rVV10", "program": "our DFT code", "known_error": "In our tests on 74 crystals, 83 quadrupole couplings of various elements lay typically 10% from the measured ones, and within 25% four times in five, though small ones can be far off."}, "notes": ["The gradients are for atoms at rest. Vzz is the tensor's principal value of largest size. A coupling is the size of eQVzz/h, for the isotope's tabulated quadrupole moment Q (Stone, IAEA, INDC(NDS)-0833, 2021). A site's number counts its element's sites in the structure's order.", "The gradient at Ni is less sure than the known error says. In our repeats of gradients over 0.3 × 10²¹ V/m² that passed our other checks, our DFT code's and VASP's sizes differed by over a quarter at 17 of 48 sites of Ni and 12 of 44 of Ir, against 4% of all others.", "Our tests had no ²H, and no ¹⁴N in a molecule. Where water or a CH₃, NH₃ or NH₄ group turns, a measured coupling is an average, and can be far smaller."], "caution": "Some of these results are doubtful; see the notes after them.", "values": {"sites": {"N1": {"Vzz_1e21_V_per_m2": -6.8, "asymmetry": 0.32, "Vzz_axis": "towards a neighbouring C", "isotope": "14N", "quadrupole_coupling_size_MHz": 3.36, "highest_NQR_line_MHz": 2.79}, "N2": {"Vzz_1e21_V_per_m2": -2.88, "asymmetry": 0.42, "Vzz_axis": "at 90° to its shortest bond (to C)", "isotope": "14N", "quadrupole_coupling_size_MHz": 1.42, "highest_NQR_line_MHz": 1.22}, "N3": {"Vzz_1e21_V_per_m2": -7.8, "asymmetry": 0.29, "Vzz_axis": "towards a neighbouring C", "isotope": "14N", "quadrupole_coupling_size_MHz": 3.86, "highest_NQR_line_MHz": 3.18}, "H1": {"Vzz_1e21_V_per_m2": 2.72, "asymmetry": 0.08, "isotope": "2H", "quadrupole_coupling_size_MHz": 0.188, "highest_NQR_line_MHz": 0.144}, "H2": {"Vzz_1e21_V_per_m2": 2.76, "asymmetry": 0.12, "isotope": "2H", "quadrupole_coupling_size_MHz": 0.191, "highest_NQR_line_MHz": 0.149}, "H3": {"Vzz_1e21_V_per_m2": 3.65, "asymmetry": 0.12, "isotope": "2H", "quadrupole_coupling_size_MHz": 0.252, "highest_NQR_line_MHz": 0.197}, "H4": {"Vzz_1e21_V_per_m2": 3.7, "asymmetry": 0.1, "isotope": "2H", "quadrupole_coupling_size_MHz": 0.256, "highest_NQR_line_MHz": 0.198}, "H5": {"Vzz_1e21_V_per_m2": 2.79, "asymmetry": 0.09, "isotope": "2H", "quadrupole_coupling_size_MHz": 0.193, "highest_NQR_line_MHz": 0.149}, "H6": {"Vzz_1e21_V_per_m2": 2.4, "asymmetry": 0.18, "isotope": "2H", "quadrupole_coupling_size_MHz": 0.166, "highest_NQR_line_MHz": 0.132}, "H7": {"Vzz_1e21_V_per_m2": 2.76, "asymmetry": 0.09, "isotope": "2H", "quadrupole_coupling_size_MHz": 0.191, "highest_NQR_line_MHz": 0.148}, "H8": {"Vzz_1e21_V_per_m2": 2.8, "asymmetry": 0.09, "isotope": "2H", "quadrupole_coupling_size_MHz": 0.194, "highest_NQR_line_MHz": 0.15}, "H9": {"Vzz_1e21_V_per_m2": 2.84, "asymmetry": 0.09, "isotope": "2H", "quadrupole_coupling_size_MHz": 0.196, "highest_NQR_line_MHz": 0.152}, "H10": {"Vzz_1e21_V_per_m2": 2.78, "asymmetry": 0.03, "isotope": "2H", "quadrupole_coupling_size_MHz": 0.192, "highest_NQR_line_MHz": 0.146}, "H11": {"Vzz_1e21_V_per_m2": 2.75, "asymmetry": 0.06, "isotope": "2H", "quadrupole_coupling_size_MHz": 0.19, "highest_NQR_line_MHz": 0.145}, "H12": {"Vzz_1e21_V_per_m2": 2.74, "asymmetry": 0.06, "isotope": "2H", "quadrupole_coupling_size_MHz": 0.19, "highest_NQR_line_MHz": 0.145}, "Ni": {"Vzz_1e21_V_per_m2": -16.6, "asymmetry": 0.56, "isotope": "61Ni", "quadrupole_coupling_size_MHz": 65.1, "highest_NQR_line_MHz": 34.2}, "C1": {"Vzz_1e21_V_per_m2": -3.74, "asymmetry": 0.12}, "C2": {"Vzz_1e21_V_per_m2": 1.01, "asymmetry": 0.47}, "C3": {"Vzz_1e21_V_per_m2": 0.94, "asymmetry": 0.49}, "C4": {"Vzz_1e21_V_per_m2": 4.58, "asymmetry": 0.02}, "C5": {"Vzz_1e21_V_per_m2": -3.39, "asymmetry": 0.09}, "C6": {"Vzz_1e21_V_per_m2": -3.44, "asymmetry": 0.75}, "C7": {"Vzz_1e21_V_per_m2": -2.82, "asymmetry": 0.1}, "C8": {"Vzz_1e21_V_per_m2": -2.36, "asymmetry": 0.42}, "C9": {"Vzz_1e21_V_per_m2": 2.19, "asymmetry": 0.33}, "C10": {"Vzz_1e21_V_per_m2": 3.04, "asymmetry": 0.39}, "C11": {"Vzz_1e21_V_per_m2": 2.49, "asymmetry": 0.42}, "C12": {"Vzz_1e21_V_per_m2": 3.53, "asymmetry": 0.16}, "C13": {"Vzz_1e21_V_per_m2": 2.75, "asymmetry": 0.51}, "C14": {"Vzz_1e21_V_per_m2": 4.33, "asymmetry": 0.16}, "O1": {"Vzz_1e21_V_per_m2": -13.3, "asymmetry": 0.8, "isotope": "17O", "quadrupole_coupling_size_MHz": 8.25, "highest_NQR_line_MHz": 2.25}, "O2": {"Vzz_1e21_V_per_m2": 14.9, "asymmetry": 0.42, "isotope": "17O", "quadrupole_coupling_size_MHz": 9.24, "highest_NQR_line_MHz": 2.68}, "S1": {"Vzz_1e21_V_per_m2": 19.1, "asymmetry": 0.3, "isotope": "33S", "quadrupole_coupling_size_MHz": 32.0, "highest_NQR_line_MHz": 16.3}, "S2": {"Vzz_1e21_V_per_m2": 18.6, "asymmetry": 0.29, "isotope": "33S", "quadrupole_coupling_size_MHz": 31.2, "highest_NQR_line_MHz": 15.8}}}, "structure": {"cell": {"a": 8.477, "b": 9.085, "c": 9.691, "alpha": 81.33, "beta": 76.86, "gamma": 84.75}, "sites": [["N", "2i", 0.0267, 0.5415, 0.6739], ["N", "2i", 0.2758, 0.0872, 0.6482], ["N", "2i", 0.3189, 0.4389, 0.9712], ["H", "2i", 0.0464, 0.0693, 0.6062], ["H", "2i", 0.1159, 0.2535, 0.5778], ["H", "2i", 0.2091, 0.6933, 0.2504], ["H", "2i", 0.1259, 0.5772, 0.3698], ["H", "2i", 0.1978, 0.1267, 0.4531], ["H", "2i", 0.2068, 0.7763, 0.4393], ["H", "2i", 0.2395, 0.29, 0.7229], ["H", "2i", 0.3624, 0.2597, 0.1875], ["H", "2i", 0.3825, 0.6174, 0.5159], ["H", "2i", 0.4025, 1.0148, 0.1237], ["H", "2i", 0.4176, 0.4475, 0.3293], ["H", "2i", 0.4447, 0.2369, 0.871], ["Ni", "1a", 0, 0, 0], ["C", "2i", 0.0341, 0.6189, 0.757], ["C", "2i", 0.0455, 0.7173, 0.8528], ["C", "2i", 0.1498, 0.6865, 0.9448], ["C", "2i", 0.15, 0.1374, 0.565], ["C", "2i", 0.2428, 0.5509, 0.9575], ["C", "2i", 0.3089, 0.1839, 0.7272], ["C", "2i", 0.323, 0.8366, 0.5682], ["C", "2i", 0.3544, 0.9462, 0.6479], ["C", "2i", 0.4091, 0.6988, 0.5771], ["C", "2i", 0.4252, 0.1525, 0.81], ["C", "2i", 0.4469, 0.2339, 0.2577], ["C", "2i", 0.4785, 0.3372, 0.336], ["C", "2i", 0.4725, 0.9084, 0.7341], ["C", "2i", 0.4937, 0.9847, 0.187], ["O", "2i", 0.2138, 0.6451, 0.3468], ["O", "2i", 0.2113, 0.8652, 0.4887], ["S", "2i", 0.0715, 0.1165, 0.1521], ["S", "2i", 0.1694, 0.8205, 0.0486]], "relaxed_in": "r²SCAN+rVV10", "starting_structure": "a measured one from the Crystallography Open Database"}, "ground_state": {"method": "r²SCAN+rVV10", "program": "our DFT code", "energy_above_hull_meV_per_atom": 255, "magnetic_order": "none"}, "notes_on_the_results": {"notes": ["By Löwdin's projections, N1's p orbital along the axis of Vzz holds 1.47 electrons, and the two across it 1.15 each on average; N2's p orbital along the axis of Vzz holds 1.37 electrons, and the two across it 1.20 each on average; N3's p orbital along the axis of Vzz holds 1.49 electrons, and the two across it 1.11 each on average. These counts move charge from anions to cations, so they compare only between sites with like neighbours, and to about 0.03 electron. In our tests such counts followed large changes of a gradient, but not always those of about 10%.", "Where the asymmetry is near 1, Vzz's sign and axis say little.", "The remaining notes are on the crystal's structure and ground state.", "Its volume ends 6% smaller than in the measured structure from which it began. The calculation leaves out thermal and zero-point expansion.", "In our tests on crystals of molecules, so narrow a gap in r²SCAN+rVV10 was typically 40 to 50% narrower than HSE06's."]}, "run_times": {"this_property": ["Our DFT code, r²SCAN+rVV10 single point with electric field gradients (67 atoms, 60 k-points): 73 s on 16 vCPUs (Intel Xeon).", "Our DFT code, r²SCAN+rVV10 single point (67 atoms, 60 k-points): 96 s on 16 vCPUs (Intel Xeon).", "Together these used 45 vCPU-minutes."]}}